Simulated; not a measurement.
{"step": "Zr(Cp)* + H* → Zr* + CpH*", "abbreviations": {"CpH": "cyclopentadiene, C5H6", "Cp": "cyclopentadienyl, C5H5"}, "face": "ZrSi₂(021)", "about": "Part of a network of reactions for the thermal atomic layer deposition of ZrSi2 on itself. The slab was cut from the crystal at rev-vdW-DF2's lattice (a = 3.698, b = 14.789, c = 3.674 Å), and is 8.9 Å thick, with its lowest 56% of atoms held and Si outermost. In rev-vdW-DF2 it had the lowest surface energy, by only 2.8%, of 36 endings of 9 low-index faces that aren't polar, each in its smallest cell, at chemical potentials midway between those of the film's equilibria with its two neighbouring solids. In rev-vdW-DF2's tests of this slab with Cl, CO and an adatom, a finer k-mesh than the energies' moved an energy of adsorption by up to 0.02 eV (1.3%), a wider cell (where the site was the same) by 0.03 eV (2.3%), and more held layers by 0.10 eV (7.1%), where the percentages are of those energies' mean size. By rev-vdW-DF2's static energies this ending would take up more Si even at the film's Si-poor limit, so a lone fragment here binds to a face that would probably be partly covered.", "method": "Plane-wave PAW DFT in our DFT code. rev-vdW-DF2 made the structures and vibrations, from starts that learned potentials proposed, and r²SCAN+rVV10, optB88-vdW and RPBE are single points on those structures. optB88-vdW is close kin to rev-vdW-DF2, so their agreement shows little, and RPBE has no dispersion, so it binds large fragments too weakly. A star marks what is adsorbed. Each fragment is alone in its cell on a clean face, where a film that grows is crowded and rough. Energies are electronic, with no zero-point energy unless they say so. The slab is Zr18Si36, with its lowest 30 atoms held, in a cell of 0.92 nm² by 27.5 Å, with a dipole correction. Its k-mesh is 2×2 shifted for structures and 3×3 for energies, which are extrapolated from a Gaussian smearing of 0.2 eV. Each energy had a search for lower electronic states. rev-vdW-DF2's also tested for a magnet, and the other methods have spin only where it found one. Wavenumbers are with the slab held still, so by the reduced mass the stretch of a bond to one of its atoms is too low, by up to about half where that atom is much the lighter. Reactants and products are each at their lowest found, and apart, from runs that aren't among those timed here. Atoms count as bonded within 1.22 times the sum of their covalent radii plus 0.1 Å, and hollows of different stacking aren't told apart.", "search": "The learned potential PET-MAD began 64 scans, and refined the lowest. Another learned potential climbed from 32 copies of the lowest tops. DFT tried 2 of the lowest paths, and a lower one may exist. Moves between sites and conformers are taken to be faster than the step. One calculator jumped between all these structures, which is the likely cause of any warning on its trajectory's energy.", "known_errors": ["Against 15 barriers of small molecules on Ru, Rh, Ir and NiAl, derived from measurements (three are those of functionals that match molecular beams, one of them RPBE), the mean absolute error was 0.41 eV (46% of the mean size) in rev-vdW-DF2, 0.50 (55%) in r²SCAN+rVV10, 0.35 (39%) in optB88-vdW and 0.16 (18%) in RPBE. On average rev-vdW-DF2 put the 7 from the gas 0.56 eV (77%) too low, the 5 splittings on the surface 0.29 eV (31%) too low and the 3 recombinations 0.28 eV (22%) too high. In rev-vdW-DF2, 29 differences between them of over 0.2 eV (0.87 on average) were 58% off, and 86% had the right sign. So rev-vdW-DF2 missed our pass mark (0.2 eV and 25%, with differences under 50% off and 85% right in sign). RPBE met it. Trends between faces are barely tested. No measured case had a halogen, a precursor or a large ligand, or was on Mo or a silicide.", "In all 26 whole reactions that were checked against tabulated enthalpies (of metal halides, carbonyls and RuO₄), all four methods put the way from the gaseous precursor to the film too far uphill, by a mean 1.6 to 1.9 eV a molecule (47% to 57% of the mean size). Their spread doesn't show this error, and how it's shared among the steps is unknown.", "A random 162 steps were searched again on PET-MAD alone, about three times as hard and from another seed. In rev-vdW-DF2 its top was over 0.1 eV lower (about 14% of a typical barrier) in 24, and that much higher in 11. Only 10 of the lower ones were converged saddles that lead to the products, and those were at most 0.5 eV lower.", "As a test of the program alone, VASP made r²SCAN+rVV10 single points on the same structures for 1099 steps of smaller fragments without spin. Its barriers differed from our DFT code's by a mean 0.004 eV (0.6% of their mean size), and by at most 0.03."], "outcome": "On the lowest proposed path DFT couldn't converge this step's saddle, so the barrier is only an estimate, which may be too high or too low. The top is no stationary point: DFT relaxed it with its reacting coordinates held where PET-MAD's path was highest, and with springs on any other bond within the adsorbate that was about to part. Its distances from the slab were held too, as a first relaxation slid away from that point or was otherwise unsound. ", "reaction_energy_eV": {"rev-vdW-DF2": 1.91, "r²SCAN+rVV10": 1.95, "optB88-vdW": 1.96, "RPBE": 2.28, "range": "0.37 eV, 18% of their mean size (0.05 eV without RPBE)", "signs": "agree"}, "in_rev-vdW-DF2": {"apart": {"Zr(Cp)*": "Zr to 4 Si and 2 Zr", "H*": "H to 1 Si and 1 Zr", "Zr*": "Zr to 4 Si and 3 Zr", "CpH*": "C to 1 Si (×2)"}, "at_the_top": {"bonds_to_the_slab_Å": {"Zr1–Si(s)": [2.57, 2.68, 2.71, 2.98], "Zr1–Zr(s)": [2.95, 3.0, 3.78], "C4–Si(s)": [2.17]}, "own_bonds_Å": {"C2–C4": 1.53, "C4–C6": 1.43, "C6–C8": 1.42, "C2–C10": 1.5, "C8–C10": 1.38}, "bader_charge_e": 0.71, "bader_charges_e": {"Zr1": 1.01, "C2": 0.03, "C4": -0.34, "C6": -0.05, "C8": -0.04, "C10": -0.08}, "work_function_eV": {"clean": 4.95, "with_it": 3.62}, "d_band_centre_of_the_bonded_atoms_when_clean_eV": 1.3, "largest_move_of_a_slab_atom_Å": 0.45, "wavenumbers_cm-1": "59i 38 72 88 135 144 160 181 186 275 497 642 747 763 796 813 867 910 915 985 1025 1058 1059 1077 1176 1213 1310 1343 1371 1473 2814 2860 3095 3108 3126 3264", "structure_Å": "Zr1 0.00 0.00 0.59; C2 1.11 -3.62 2.57; H3 1.50 -4.54 3.06; C4 0.01 -4.06 1.59; H5 0.11 -5.08 1.17; C6 -1.21 -3.72 2.24; H7 -2.20 -4.02 1.89; C8 -0.96 -2.91 3.39; H9 -1.75 -2.45 4.00; C10 0.39 -2.79 3.59; H11 0.89 -2.22 4.37; H12 1.96 -3.15 2.12; Si(s) 0.43 -0.37 -2.03; Zr(s) 2.71 -1.91 -1.23; Zr(s) -0.09 2.34 -1.20; Zr(s) -2.25 -0.96 -1.14; Si(s) 0.04 -2.63 -0.05; Si(s) 2.24 0.82 -0.36; Si(s) -2.49 1.56 0.08"}}, "run_times": ["a search for a fragment's poses with the learned potential PET-MAD (65 atoms): 750 s on 16 vCPUs (Intel Xeon).", "a search for a step's saddles with the learned potential PET-MAD (66 atoms): 3,281 s on 16 vCPUs (Intel Xeon).", "rev-vdW-DF2 search for a saddle and its ends in our DFT code, with the learned potential PET-MAD choosing the steps (66 atoms): 836 s on 16 vCPUs (AMD EPYC).", "rev-vdW-DF2 relaxation of a slab in our DFT code (54 atoms): 18 s on 16 vCPUs (AMD EPYC).", "rev-vdW-DF2 single point on a slab in our DFT code, with a search for lower electronic states, 3 runs (54 to 66 atoms): 10 to 330 s each on 16 vCPUs (AMD EPYC, Intel Xeon).", "r²SCAN+rVV10 single point on a slab in our DFT code, with a search for lower electronic states, 2 runs (54 to 66 atoms): 188 to 227 s each on 16 vCPUs (AMD EPYC, Intel Xeon).", "optB88-vdW single point on a slab in our DFT code, with a search for lower electronic states, 2 runs (54 to 66 atoms): 60 to 75 s each on 16 vCPUs (Intel Xeon).", "RPBE single point on a slab in our DFT code, with a search for lower electronic states, 2 runs (54 to 66 atoms): 42 s each on 16 vCPUs (Intel Xeon).", "searches for saddles and their ends with a learned potential, and not DFT (66 atoms): 29 s on one shared H100.", "rev-vdW-DF2 relaxation of a held top in our DFT code, with the learned potential PET-MAD choosing the steps (66 atoms): 35 s on 16 vCPUs (AMD EPYC).", "rev-vdW-DF2 force constants of an adsorbate by finite differences in our DFT code, 2 runs (66 atoms): 339 to 412 s each on 16 vCPUs (AMD EPYC)."]}